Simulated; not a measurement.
{"formula": "AuAl2", "space_group": "Fm-3m", "property": "surface energy and work function", "of": {"face": "(1 1 0)", "termination": "half a plane of AuAl2, with AuAl2 at 2.12 Å beneath it as cut"}, "method": {"name": "r²SCAN on a slab", "program": "dft", "known_error": "In our r²SCAN tests, work functions were 0.2 eV too low on average and up to 0.7 (37 faces of 16 crystals), and five elements' mean surface energies within 21% of measurement; compounds' are untested."}, "notes": ["The surface stress is rough: in our test on one face of a metal, it went from 0.8 to 1.9 N/m with the mesh and the thickness.", "The cut leaves half of one plane on each side, and a face that ends in a whole plane can have very different values.", "The cut breaks 19.6 Al–Al (3.01 Å) and 15.7 Au–Al (2.60 Å) bonds per nm², for the two new faces together.", "The slab is bare and stoichiometric. A learned potential (PET-OMat) chose its cut and starting positions, from which r²SCAN relaxed it. A reconstruction may have been missed, and no other thickness was tried.", "The values leave out spin–orbit coupling."], "structure": {"cell": {"a": 6.01}, "sites": [["Au", "4a", 0, 0, 0], ["Al", "8c", 0.25, 0.25, 0.25]], "relaxed_in": "r²SCAN", "starting_structure": "a measured one from the Crystallography Open Database", "slab": {"atoms": 42, "thickness_A": 14.9, "surface_cell": {"a": 4.25, "b": 12.02, "gamma": 90.0}}}, "values": {"surface_energy_J_per_m2": 1.38, "work_function_eV": 4.43, "tensile_surface_stress_averaged_over_directions_N_per_m": 0.3, "outer_atoms_move_out_from_slab_middle_A": {"Au": -0.2, "Al": -0.24}}, "ground_state": {"method": "r²SCAN", "program": "dft", "energy_above_hull_meV_per_atom": 0, "magnetic_order": "none"}, "notes_on_the_results": {"notes": ["Another cut of this face gives 1.34 J/m²."]}, "run_times": {"this_property": ["The learned potential PET-OMat, screening and relaxations of candidate slabs, 3 runs (at most 112 atoms): from 25 s (1 face) to 97 s (7 faces) on 16 vCPUs, summing to 2.5 min.", "r²SCAN relaxation in a fixed cell, 5 runs (cell with vacuum): from 24 s (15 atoms, 81 k-points, 4 steps) to 3.0 min (42 atoms, 27 k-points, 4 steps) on 16 vCPUs, summing to 6.1 min.", "r²SCAN single point, 4 runs: from 14 s (3 atoms, 3,211 k-points) to 29 s (6 atoms, 1,782 k-points) on 4 vCPUs (AMD EPYC), summing to 83 s.", "r²SCAN single point, 5 runs: from 13 s (21 atoms, 117 k-points, cell with vacuum) to 36 s (30 atoms, 81 k-points, cell with vacuum) on 16 vCPUs, summing to 2.0 min.", "Together these used 2.9 vCPU-hours.", "These runs were for 5 cuts of its faces together."]}}